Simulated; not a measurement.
{"material": "amorphous SiO₂/largely crystalline HfO₂ with an oxide layer of 75% P and 25% Ge", "family": "dipole layers between amorphous silica and largely crystalline hafnia", "design": {"dopant": "P", "codopant": "Ge", "share": 25}, "added_cations_1e14_per_cm2": {"Ge": 1.81, "P": 5.44}, "method": "Learned potentials made this structure. NEP89 quenched the two films, and PET-MAD relaxed them, and then, with every mass set to 25 u, melted the middle of the stack at 5000 K, held it at 3200 K for 4.5 ps, cooled it to 1400 K in 9 ps and then to 100 K, and relaxed it. r²SCAN at 500 eV (PAW, Γ point, dipole correction) then relaxed it for up to 12 steps, towards 0.12 eV/Å. Atoms tagged 0 stayed where the potentials put them, and those tagged 2 moved as one body. The undoped stacks' and crystalline oxides' values were calculated beforehand in the DFT code, with the same PAW files. A threshold shift is the vacuum step of a blank, which is the same stack with a layer of HfO₂, less this stack's. In trials with P alone, no chain of bonds joined the silica to the hafnia in 3 of 16 cells. The shift of such a cell is that of two separate faces with the oxide between them, and not of a bonded gate stack.", "check_against_measurements": "This method missed its check: for six elements, differences between mean shifts were 0.32 V off, where 0.25 was allowed and predicting no change gives 0.44. That supports a large change's direction, and not its size. The other quantities are unchecked. No measured shift was compared for Ge. No measured shift was compared for P.", "limits": "There is no silicon channel, gate metal or fixed charge, and the layer was put at the interface by hand. The potentials have no explicit long-range electrostatics. PET-MAD's energies favour large dipoles more than r²SCAN's do, so it probably exaggerates differences between layers. The slab's free faces can set its gap. The melt's height is fixed by an assumed volume for each oxide, which the added thickness mostly repeats.", "note": "This is one small glass. Its step scatters from glass to glass by 0.6 to 1.2 V, depending on the layer, so only the mean of many is a prediction. A state's shares are as the DFT code divides it among the atoms, and another division would give other shares.", "zero_of_the_shifts": "The blank only adds HfO₂ to HfO₂, which should shift nothing, yet its vacuum step lies 0.26 ± 0.05 V from that of the stack with no layer, for an unknown cause. So the zero of these shifts is unsure by about that much, and those from the blank were mostly more negative than the measured ones. This layer's mean shift is negative from the blank and positive from the stack with no layer, so the calculation doesn't show which way it moves a threshold.", "threshold_shift_of_all_cells_V": {"mean": -0.185, "standard_error": 0.107, "cells": 119, "mean_from_the_stack_with_no_layer": 0.08}, "r2SCAN": {"vacuum_step_hafnia_less_silica_eV": -0.994, "slab_gap_eV": 4.327, "highest_filled_state_shares": {"O": 0.94, "Si": 0.0, "Hf": 0.05, "Ge": 0.0, "P": 0.01}, "lowest_empty_state_shares": {"O": 0.39, "Si": 0.0, "Hf": 0.61, "Ge": 0.0, "P": 0.0}, "threshold_shift_V": -0.556, "largest_force_left_eV_per_angstrom": 0.082, "dopants": {"Ge": {"effective_coordination_number": 3.91, "oxygen_bond_angstrom": 1.746, "share_of_its_oxygens_on_Si": 0.25, "share_of_its_oxygens_on_Hf": 0.38}, "P": {"effective_coordination_number": 3.83, "oxygen_bond_angstrom": 1.534, "share_of_its_oxygens_on_Si": 0.1, "share_of_its_oxygens_on_Hf": 0.57}}, "Si_O_Si_bridges": 46, "oxygens_on_one_Si": 4, "O_O_bonds": 0}, "structure_from_the_learned_potentials": {"cell_angstrom": [10.5, 10.5, 30.0], "elements": "O O Si O O O O O O O Si O O O Si Si O O Si Si O O Si Si O O Si O Si Si O Si Si Si Si Si O Si Si O Si O Si O O O O O Si O O O O O O Si O O O O O O O Si O O Si O O O O O Hf O O Hf O O O O O Hf Hf Hf O Hf O O O O Hf O O O Hf O O Hf Hf O O O O O O O Hf O O O Hf Hf Hf O O O O O O O O Hf O O O Hf Hf Hf O Hf O Hf O O Hf O O O O Hf Hf Hf O O O O O O Ge O O O O P O O O P P P O O O O O O O Ge O P P", "tags": "010111010010110100001001011111000111000000000101000011110111110111111000211212212211112222212211112211211212211121122121221121121222211211221221111111111111111111111111111", "positions_angstrom": [[8.918, 8.432, 8.346], [3.184, 0.112, 12.242], [9.775, 1.052, 7.113], [8.001, 10.109, 10.105], [0.311, 9.635, 9.903], [5.621, 0.433, 10.994], [4.837, 8.443, 7.944], [9.029, 6.302, 13.138], [6.283, 1.078, 8.56], [0.777, 1.049, 6.525], [5.882, 7.823, 12.919], [5.702, 6.305, 5.516], [0.824, 1.155, 11.329], [4.929, 6.676, 9.942], [7.134, 6.383, 6.388], [2.195, 1.386, 12.186], [3.78, 4.45, 5.261], [2.109, 9.531, 5.4], [1.842, 8.138, 6.242], [5.511, 2.351, 7.914], [1.656, 7.657, 17.544], [2.535, 3.349, 7.215], [4.111, 5.93, 5.912], [7.853, 3.766, 10.342], [6.579, 3.515, 7.692], [9.19, 8.056, 11.137], [0.69, 0.754, 9.753], [4.173, 4.899, 11.672], [8.848, 7.859, 12.721], [9.25, 9.071, 9.836], [4.159, 5.885, 7.536], [8.142, 3.76, 7.414], [2.794, 3.078, 8.784], [1.228, 3.607, 13.704], [2.847, 4.088, 11.34], [8.906, 4.701, 13.237], [8.94, 2.442, 6.813], [2.239, 0.499, 6.098], [9.228, 8.556, 6.756], [8.087, 7.658, 5.986], [5.133, 6.892, 8.379], [8.111, 5.044, 6.389], [3.501, 2.99, 5.95], [4.367, 2.756, 8.983], [4.866, 2.257, 6.44], [3.153, 2.512, 11.507], [2.849, 6.98, 5.593], [6.452, 4.574, 10.32], [3.508, 9.333, 8.274], [3.264, 0.193, 7.38], [6.653, 6.576, 7.93], [2.259, 8.384, 7.811], [7.369, 8.455, 13.026], [10.146, 3.81, 13.705], [1.724, 4.482, 12.419], [4.325, 9.992, 11.261], [0.204, 7.961, 6.298], [2.376, 4.279, 9.788], [7.587, 2.179, 10.5], [6.166, 6.37, 12.248], [4.885, 8.664, 11.976], [1.684, 2.045, 13.58], [8.663, 4.085, 8.925], [6.895, 0.788, 10.048], [3.55, 9.689, 9.848], [8.535, 4.197, 11.749], [5.454, 5.603, 11.032], [1.876, 1.714, 9.126], [10.077, 9.342, 16.253], [9.102, 10.183, 6.504], [2.8, 1.732, 5.168], [9.939, 0.973, 8.732], [10.332, 8.092, 24.406], [6.553, 7.711, 19.8], [8.72, 10.498, 21.229], [6.831, 2.844, 24.408], [1.559, 5.287, 21.198], [1.584, 4.138, 24.78], [3.331, 1.369, 23.018], [6.974, 0.204, 19.248], [10.33, 9.344, 22.822], [3.331, 2.843, 24.406], [5.255, 1.271, 19.452], [10.31, 9.126, 20.606], [9.442, 10.093, 18.67], [8.406, 6.528, 19.731], [8.582, 1.699, 24.832], [3.331, 6.62, 23.02], [6.832, 6.619, 23.02], [8.58, 9.388, 24.78], [8.582, 5.507, 23.307], [8.717, 7.955, 21.103], [10.332, 6.622, 23.016], [1.58, 1.697, 24.83], [1.539, 1.528, 18.952], [8.428, 3.124, 16.872], [5.816, 10.079, 15.287], [0.049, 4.04, 20.601], [3.332, 8.093, 24.407], [5.081, 1.697, 24.832], [3.334, 0.61, 19.459], [1.769, 4.209, 15.069], [10.331, 1.37, 23.02], [6.416, 4.501, 16.392], [8.536, 5.044, 21.193], [5.082, 6.947, 24.832], [5.331, 6.58, 18.595], [6.83, 9.343, 22.824], [10.33, 4.094, 22.826], [5.141, 10.285, 21.077], [7.075, 9.395, 20.756], [8.492, 1.554, 18.454], [6.833, 8.092, 24.407], [1.536, 8.159, 20.649], [1.508, 4.949, 17.619], [5.077, 4.138, 24.781], [8.578, 4.139, 24.782], [5.348, 2.939, 18.05], [6.832, 1.37, 23.02], [1.908, 3.021, 20.232], [8.584, 6.947, 24.832], [5.081, 0.257, 23.307], [9.774, 7.617, 18.744], [1.391, 0.143, 21.04], [3.331, 4.093, 22.822], [3.366, 4.381, 20.665], [6.602, 4.076, 20.728], [1.58, 0.258, 23.305], [4.886, 2.862, 20.688], [5.081, 5.508, 23.308], [5.081, 9.387, 24.78], [8.58, 0.258, 23.307], [6.831, 4.092, 22.824], [10.125, 2.277, 19.55], [3.02, 9.436, 20.641], [1.579, 9.388, 24.778], [7.371, 2.571, 19.737], [4.118, 4.012, 16.094], [3.332, 9.342, 22.823], [10.332, 2.843, 24.408], [0.091, 6.315, 17.434], [1.58, 5.508, 23.308], [1.58, 6.947, 24.832], [7.548, 0.694, 16.728], [6.205, 7.747, 17.094], [1.311, 10.034, 18.155], [6.858, 5.298, 19.082], [2.396, 2.342, 17.391], [2.401, 3.886, 16.641], [5.742, 2.112, 15.703], [1.603, 9.048, 14.667], [10.341, 1.213, 17.169], [5.117, 5.42, 21.266], [10.456, 10.218, 17.469], [5.194, 7.597, 14.36], [0.106, 7.067, 15.479], [5.116, 0.466, 17.492], [5.368, 3.348, 16.626], [8.011, 4.358, 16.128], [0.295, 8.49, 14.966], [3.955, 5.186, 19.018], [8.714, 5.601, 16.597], [9.781, 8.71, 13.778], [9.893, 5.144, 19.099], [3.612, 8.992, 16.507], [7.924, 4.329, 14.554], [3.906, 6.655, 16.976], [5.218, 8.438, 15.869], [3.755, 8.18, 18.919], [3.126, 7.872, 17.479], [6.094, 0.64, 16.367]]}, "structure_after_r2SCAN": {"cell_angstrom": [10.5, 10.5, 30.0], "elements": "O O Si O O O O O O O Si O O O Si Si O O Si Si O O Si Si O O Si O Si Si O Si Si Si Si Si O Si Si O Si O Si O O O O O Si O O O O O O Si O O O O O O O Si O O Si O O O O O Hf O O Hf O O O O O Hf Hf Hf O Hf O O O O Hf O O O Hf O O Hf Hf O O O O O O O Hf O O O Hf Hf Hf O O O O O O O O Hf O O O Hf Hf Hf O Hf O Hf O O Hf O O O O Hf Hf Hf O O O O O O Ge O O O O P O O O P P P O O O O O O O Ge O P P", "tags": "010111010010110100001001011111000111000000000101000011110111110111111000211212212211112222212211112211211212211121122121221121121222211211221221111111111111111111111111111", "positions_angstrom": [[8.918, 8.432, 8.346], [3.21, 0.179, 12.23], [9.775, 1.052, 7.113], [8.017, 10.15, 10.09], [0.335, 9.657, 9.887], [5.63, 0.498, 10.994], [4.837, 8.443, 7.944], [9.161, 6.426, 13.075], [6.283, 1.078, 8.56], [0.777, 1.049, 6.525], [5.909, 7.907, 12.845], [5.702, 6.305, 5.516], [0.831, 1.178, 11.334], [4.928, 6.681, 9.938], [7.134, 6.383, 6.388], [2.2, 1.44, 12.196], [3.78, 4.45, 5.261], [2.109, 9.531, 5.4], [1.842, 8.138, 6.242], [5.511, 2.351, 7.914], [1.693, 8.043, 17.334], [2.535, 3.349, 7.215], [4.111, 5.93, 5.912], [7.839, 3.803, 10.326], [6.579, 3.515, 7.692], [9.198, 8.07, 11.053], [0.696, 0.777, 9.76], [4.145, 4.944, 11.68], [8.891, 7.962, 12.638], [9.265, 9.114, 9.801], [4.159, 5.885, 7.536], [8.142, 3.76, 7.414], [2.794, 3.078, 8.784], [1.203, 3.707, 13.632], [2.827, 4.138, 11.298], [8.955, 4.832, 13.133], [8.94, 2.442, 6.813], [2.239, 0.499, 6.098], [9.228, 8.556, 6.756], [8.087, 7.658, 5.986], [5.133, 6.892, 8.379], [8.111, 5.044, 6.389], [3.501, 2.99, 5.95], [4.367, 2.756, 8.983], [4.866, 2.257, 6.44], [3.134, 2.566, 11.482], [2.849, 6.98, 5.593], [6.414, 4.569, 10.335], [3.508, 9.333, 8.274], [3.264, 0.193, 7.38], [6.653, 6.576, 7.93], [2.259, 8.384, 7.811], [7.401, 8.517, 12.937], [10.115, 3.859, 13.642], [1.649, 4.538, 12.304], [4.33, 10.057, 11.233], [0.204, 7.961, 6.298], [2.39, 4.316, 9.738], [7.602, 2.214, 10.508], [6.154, 6.417, 12.248], [4.912, 8.704, 11.87], [1.696, 2.155, 13.567], [8.663, 4.085, 8.925], [6.907, 0.826, 10.05], [3.549, 9.742, 9.83], [8.574, 4.328, 11.66], [5.441, 5.624, 11.046], [1.876, 1.726, 9.126], [10.105, 9.696, 16.028], [9.102, 10.183, 6.504], [2.8, 1.732, 5.168], [9.939, 0.973, 8.732], [10.342, 8.537, 24.131], [6.57, 8.102, 19.598], [8.726, 10.943, 20.944], [6.841, 3.289, 24.134], [1.568, 5.708, 20.916], [1.594, 4.582, 24.505], [3.341, 1.814, 22.744], [6.954, 0.615, 18.993], [10.34, 9.788, 22.548], [3.341, 3.288, 24.132], [5.241, 1.678, 19.191], [10.332, 9.569, 20.355], [9.4, 10.466, 18.408], [8.43, 6.955, 19.478], [8.592, 2.143, 24.558], [3.341, 7.064, 22.746], [6.842, 7.064, 22.745], [8.59, 9.832, 24.506], [8.592, 5.951, 23.033], [8.746, 8.393, 20.835], [10.342, 7.066, 22.742], [1.59, 2.141, 24.556], [1.532, 1.916, 18.742], [8.433, 3.524, 16.752], [5.855, 10.45, 15.047], [0.06, 4.452, 20.354], [3.342, 8.538, 24.133], [5.091, 2.142, 24.557], [3.339, 1.002, 19.209], [1.734, 4.454, 14.922], [10.341, 1.815, 22.745], [6.432, 4.905, 16.185], [8.54, 5.476, 20.932], [5.092, 7.392, 24.558], [5.355, 6.964, 18.4], [6.84, 9.787, 22.549], [10.34, 4.539, 22.551], [5.147, 10.699, 20.823], [7.082, 9.812, 20.495], [8.495, 1.943, 18.254], [6.843, 8.536, 24.132], [1.546, 8.588, 20.437], [1.552, 5.338, 17.432], [5.087, 4.582, 24.506], [8.588, 4.584, 24.508], [5.38, 3.313, 17.792], [6.842, 1.814, 22.746], [1.906, 3.422, 19.993], [8.594, 7.391, 24.558], [5.091, 0.701, 23.033], [9.79, 8.006, 18.458], [1.4, 0.579, 20.769], [3.341, 4.538, 22.548], [3.368, 4.782, 20.386], [6.606, 4.498, 20.456], [1.59, 0.702, 23.03], [4.888, 3.281, 20.425], [5.091, 5.952, 23.033], [5.091, 9.832, 24.506], [8.59, 0.703, 23.033], [6.841, 4.537, 22.55], [10.125, 2.67, 19.331], [3.039, 9.849, 20.393], [1.589, 9.832, 24.504], [7.377, 2.976, 19.513], [4.136, 4.388, 15.836], [3.342, 9.786, 22.548], [10.342, 3.288, 24.134], [0.138, 6.695, 17.204], [1.59, 5.952, 23.033], [1.59, 7.391, 24.558], [7.572, 1.101, 16.483], [6.246, 8.179, 16.947], [1.274, 10.386, 17.984], [6.904, 5.704, 18.808], [2.461, 2.728, 17.224], [2.454, 4.267, 16.475], [5.769, 2.506, 15.44], [1.598, 9.496, 14.413], [10.37, 1.582, 16.937], [5.118, 5.874, 20.966], [10.451, 10.588, 17.246], [5.22, 7.84, 14.293], [0.244, 7.427, 15.257], [5.129, 0.858, 17.227], [5.392, 3.736, 16.371], [8.021, 4.718, 15.95], [0.339, 8.857, 14.753], [4.007, 5.499, 18.718], [8.762, 5.97, 16.314], [9.793, 8.955, 13.582], [9.908, 5.545, 18.853], [3.632, 9.376, 16.283], [7.91, 4.546, 14.395], [3.946, 7.049, 16.778], [5.263, 8.834, 15.701], [3.768, 8.581, 18.709], [3.158, 8.262, 17.265], [6.124, 1.033, 16.119]]}, "run_times": ["melt and quench of 2 cells with the learned potential PET-MAD, 64 runs (171 atoms): 2,592 to 8,457 s each on 4 vCPUs (AMD EPYC, Intel Xeon).", "r²SCAN relaxation, 127 runs (171 atoms): 116 to 1,870 s each on 16 vCPUs (AMD EPYC, Intel Xeon).", "HSE06 single point, 4 runs (171 atoms): 499 to 594 s each on 16 vCPUs (AMD EPYC)."]}